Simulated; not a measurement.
{"formula": "BiSn3S6", "space_group": "P2_1/m", "property": "plasma frequency and Fermi velocity", "method": {"name": "r²SCAN+rVV10", "program": "The DFT code and BoltzTraP2 26.3.1", "known_error": "In our tests on 28 metals, its plasma frequencies missed the measured ones by 13% in the median and were mostly too high, most of all in the magnets Fe and FeSn, at 1.7 and 2.6 times the measured."}, "notes": ["BoltzTraP2 interpolated the bands from 326 irreducible k-points. The sums over the Fermi surface are at 300 K, without spin–orbit coupling. The plasma frequency is Drude's, unscreened. All electrons are taken to have one mean free path λ, which isn't calculated. Correlations that make electrons heavier are left out."], "values": {"plasma_frequency_eV": 1.49, "rms_fermi_velocity_1e5_m_per_s": 3.04, "resistivity_times_mean_free_path_1e-16_ohm_m2": 70.7, "lowest_plasma_frequency_eV": 0.74, "highest_plasma_frequency_eV": 2.24, "resistivity_times_mean_free_path_along_best_axis_1e-16_ohm_m2": 31.8, "resistivity_times_mean_free_path_along_worst_axis_1e-16_ohm_m2": 250}, "structure": {"cell": {"a": 10.108, "b": 3.8, "c": 12.986, "beta": 101.24}, "sites": [["Bi", "2e", 0.1732, 0.25, 0.4619], ["Sn", "2e", 0.3515, 0.25, 0.9288], ["Sn", "2e", 0.5818, 0.25, 0.6841], ["Sn", "2e", 0.9436, 0.25, 0.2046], ["S", "2e", 0.037, 0.25, 0.6377], ["S", "2e", 0.1044, 0.25, 0.9387], ["S", "2e", 0.2345, 0.25, 0.2615], ["S", "2e", 0.6046, 0.25, 0.9291], ["S", "2e", 0.6382, 0.25, 0.487], ["S", "2e", 0.6847, 0.25, 0.2087]], "relaxed_in": "r²SCAN+rVV10", "starting_structure": "a calculated one from the Alexandria database"}, "ground_state": {"method": "r²SCAN+rVV10", "program": "dft", "energy_above_hull_meV_per_atom": 67, "magnetic_order": "none"}, "notes_on_the_results": {"notes": ["The plasma frequency is 2.24 eV along b, 1.02 at 11° from the normal to the ab plane and 0.74 at 11° from a, with a root mean square of 1.49. On their own k-mesh, these sums have 0.22 states per eV and atom at the Fermi level.", "The resistivity times λ is 31.8 × 10⁻¹⁶ Ω m² along b, 143 at 4° from the normal to the ab plane and 250 at 4° from a, with a harmonic mean of 70.7."]}, "run_times": {"this_property": ["r²SCAN+rVV10 single point with band energies, 5 runs (20 atoms, 96 k-points): from 20 s (bands at 46 k-points) to 48 s (bands at 320 k-points) on 16 vCPUs (AMD EPYC), summing to 2.9 min.", "BoltzTraP2, band interpolation and Boltzmann transport, 3 runs (20 atoms, 3 bands): from 3 s (46 irreducible k-points) to 3 s (326 irreducible k-points) on 4 vCPUs (AMD EPYC), summing to 9 s.", "Together these used 47 vCPU-minutes."]}}